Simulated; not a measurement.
{"formula": "CdZn2S3", "space_group": "Cc", "property": "vacancy", "of": {"defect": "S vacancy", "site": ["S", "4a", 0.1386, 0.0947, 0.3946], "charge": 0}, "method": {"name": "r²SCAN supercell, relaxed in a fixed cell", "program": "dft", "known_error": "In 25 pure metals the vacancy's energy was 0.3 eV from the measured one on average and up to 1.1 eV off, and five vacancies other than O's in compounds with a gap were 0.2 to 1.1 eV too low; no alloy or metallic compound was checked, and of magnetic compounds only two oxides, whose O vacancies were 0.3 and 0.9 eV too high."}, "notes": ["It is in a supercell of 60 atoms that repeats every 11.0 Å.", "In the compound the chemical potential of S is at most its element's, and wherever it is lower, the vacancy costs less by as much.", "Only the neutral defect was calculated, though in a crystal with a gap a charged one may cost less.", "An element's sites are numbered in the order in which the structure lists them.", "The remaining notes are on the crystal's structure and ground state.", "The gap in r²SCAN is typically 20 to 30% too narrow, by our tests."], "values": {"formation_energy_with_its_atom_put_in_its_element_eV": 3.07, "the_same_with_no_atom_moved_eV": 4.09, "element_as": "orthorhombic S₈ (space group Fddd)", "change_of_net_moment_muB": 0.0}, "structure": {"cell": {"a": 6.787, "b": 11.804, "c": 6.76, "beta": 109.08}, "sites": [["Cd", "4a", 0, 0.0869, 0], ["Zn", "4a", 0.0004, 0.417, 0.0028], ["Zn", "4a", 0.0017, 0.2547, 0.5038], ["S", "4a", 0.1053, 0.4185, 0.3696], ["S", "4a", 0.1357, 0.2625, 0.8717], ["S", "4a", 0.1386, 0.0947, 0.3946]], "relaxed_in": "r²SCAN", "starting_structure": "a calculated one from the Alexandria database"}, "ground_state": {"method": "r²SCAN", "program": "dft", "energy_above_hull_meV_per_atom": 10, "magnetic_order": "none"}, "notes_on_the_results": {"notes": ["Of the sites that DFT relaxed, the cheapest is S3.", "Relaxing moves the nearest atoms: 2 Zn by between 0.23 Å inwards and 0.43 Å outwards; 2 Cd by 0.65 Å inwards on average. The distances that shorten by 0.4 Å or more, to under 3.6 Å, are 1 Cd–Cd from 3.95 to 2.87 Å and 2 Cd–Zn from 3.94 to 3.13 Å.", "The crystal's gap in r²SCAN is 2.18 eV, and the vacancy leaves no level deep in it, and no free electrons or holes. Its filled levels lie in the valence band or near it, so any electrons that it frees lie that low, which doesn't rule out a deep donor.", "A learned potential (PET-OMat) gave DFT its first guesses, and found no other low minimum by pushing the atoms around this vacancy. From the undistorted crystal, DFT reached the same energy. Also relaxed: S1, 0.47 eV higher (its largest move is Cd's 0.87 Å and its shortest new contact is Cd–Zn at 2.89 Å); S2, 0.50 eV higher (its largest move is Cd's 0.94 Å and its shortest new contact is Cd–Zn at 2.76 Å)."]}, "run_times": {"this_property": ["The learned potential PET-OMat, relaxations of a supercell with a vacancy (59 atoms, 3 defect positions): 52 s on 16 vCPUs (Intel Xeon).", "r²SCAN relaxation in a fixed cell, 7 runs (6 k-points): from 24 s (59 atoms, 5 steps) to 76 s (59 atoms, 12 steps) on 16 vCPUs (Intel Xeon), summing to 5.7 min.", "r²SCAN single point, 16 runs (59 atoms): from 10 s (6 k-points) to 48 s (6 k-points, spin-polarised) on 16 vCPUs, summing to 7.7 min.", "r²SCAN single point, 2 runs (12 atoms): 13 s (30 k-points) and 16 s (90 k-points) on 4 vCPUs.", "Together these used 3.8 vCPU-hours.", "Its runs, timed or not, include those on the perfect crystal, but not any shared ones behind its element's energy."]}}